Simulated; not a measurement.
{"formula": "AgMg(SO4)2", "space_group": "C2/m", "property": "Bader charges", "method": {"name": "r²SCAN, with Bader's analysis of the density", "program": "our DFT code", "known_error": "In our tests on over 100 crystals, our DFT code's and VASP's mean charges of an element differed by 0.01 e in the median, and by about 0.3 e at most, in perchlorates, where our DFT code's match a calculation with all the electrons."}, "notes": ["Sites are numbered by element in the order of the structure's list, and are given only where an element's atoms differ by 0.05 e or more.", "A Bader charge is not an oxidation state: in a salt it's usually smaller, and in an alloy it also counts how the atoms share the space.", "Our own script averages the atoms' charges, and gives any maximum of the density on a bond between two like atoms of a non-metal or metalloid to those atoms.", "The remaining notes are on the crystal's structure and ground state.", "r²SCAN can choose the wrong magnetic order, or give one to a crystal that really has none."], "caution": "The crystal's structure or ground state is in some doubt; see the notes after the results.", "values": {"mean_charges_e": {"Ag": 1.17, "Mg": 1.8, "S": 4.11, "O": -1.4}, "charges_of_unlike_sites_e": {"O1": -1.45, "O2": -1.3, "O3": -1.42}, "mean_basin_volumes_Å3": {"Ag": 15.9, "Mg": 4.7, "S": 3.5, "O": 14.8}}, "structure": {"cell": {"a": 8.131, "b": 5.292, "c": 6.859, "beta": 93.72}, "sites": [["Ag", "2a", 0, 0, 0], ["Mg", "2c", 0, 0, 0.5], ["S", "4i", 0.3451, 0, 0.2661], ["O", "4i", 0.2334, 0, 0.4231], ["O", "4i", 0.2567, 0, 0.0695], ["O", "8j", 0.0484, 0.2713, 0.72]], "relaxed_in": "r²SCAN", "starting_structure": "a calculated one, made by putting other elements into a structure from the Materials Project or the Crystallography Open Database and relaxing it with the learned potential PET-OMat"}, "ground_state": {"method": "r²SCAN", "program": "our DFT code", "energy_above_hull_meV_per_atom": 11, "magnetic_order": "antiferromagnetic"}, "notes_on_the_results": {"notes": ["The remaining notes are on the crystal's structure and ground state.", "The crystal lies 11 meV per atom above another structure of this formula, one built by analogy with a form of CuMgS₂O₈, in space group P2_1/c.", "Without a U, the gap in r²SCAN of a compound with moments on an open d shell can be several times too narrow."]}, "run_times": {"this_property": ["Our DFT code, r²SCAN single point with Bader charges (24 atoms, 294 k-points, spin-polarised): 73 s on 16 vCPUs (AMD EPYC)."]}}